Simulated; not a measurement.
{"formula": "NdP3O9", "space_group": "C222_1", "property": "orbital make-up of the electronic states", "method": {"name": "r²SCAN, with Löwdin's projections of the states", "program": "our DFT code", "known_error": "In our tests on 61 crystals, our DFT code and VASP agreed within 0.05 eV on a centre and 1 point on a share nine times in ten, but another choice of orbitals often changes a share by 10 to 60% of itself, and typically moves a centre by 0.1 eV, or by 0.3 for an early metal's d and 0.7 for a metal's p."}, "notes": ["Our DFT code projects the states on free atoms' orbitals, made orthogonal by Löwdin's method, and our own script averages over energy, so counts and shares are approximate.", "A shell's centre is the mean energy of the middle 80% of its filled states, over all its element's atoms, and its marks are the means around their 10% and 90% points. Its count includes its share of the bonds, so a formally empty shell has one too.", "Energies are from the valence-band top, and states are counted down to −12 eV. A shell may have gaps between its marks, so its centre is a mean and needn't be a level. Weight in a distant band can pull a mark far out, and the centre too.", "The shares of the highest filled and the lowest empty state are means over any states that are degenerate with them. Those within 0.3 eV can differ, since a flatter band nearby can outweigh that state.", "The rest of the states lies in shells that aren't named, such as most elements' outer s, or in no orbital, as between the atoms. At the lowest empty state it is so large that the named shells are a poor description. Most metals' empty p shells aren't projected on, so their neighbours' counts and shares take in part of that weight.", "The d shell of Nd is wide enough to take in part of the neighbours' states, so its weight in the filled states can be too high.", "The remaining notes are on the crystal's structure and ground state.", "Nd is calculated as trivalent, with its 4f electrons held in the core, so their moment and levels are left out. Its PAW file is pslibrary's, regenerated with an added f projector that was set by agreement with VASP.", "The gap in r²SCAN is usually too narrow, but the 4f levels that are left out, above all Pr's and Tb's, can really lie inside a wide gap, and make the real one narrower still."], "caution": "Some of these results are doubtful; see the notes after them.", "values": {"filled_shells": {"Nd 5d": {"electrons_per_atom": 1.1, "centre_eV": -3.69, "lower_mark_eV": -6.1, "upper_mark_eV": -1.3}, "P 3p": {"electrons_per_atom": 1.1, "centre_eV": -5.87, "lower_mark_eV": -10.3, "upper_mark_eV": -2.0}, "O 2p": {"electrons_per_atom": 5.0, "centre_eV": -2.98, "lower_mark_eV": -7.2, "upper_mark_eV": -0.7}}, "shares_within_0.3_eV_of_the_valence_band_top_percent": {"O 2p": 97, "P 3p": 1, "the rest": 2}, "shares_within_0.3_eV_of_the_conduction_band_bottom_percent": {"Nd 5d": 77, "P 3p": 7, "O 2p": 5, "the rest": 11}, "shares_of_the_highest_filled_state_percent": {"O 2p": 97, "P 3p": 1, "the rest": 2}, "shares_of_the_lowest_empty_state_percent": {"Nd 5d": 5, "O 2p": 3, "P 3p": 1, "the rest": 92}}, "structure": {"cell": {"a": 8.556, "b": 11.214, "c": 7.319}, "sites": [["Nd", "4a", 0.1235, 0, 0], ["P", "4a", 0.7485, 0, 0], ["P", "8c", 0.01, 0.3254, 0.4535], ["O", "4b", 0, 0.3763, 0.25], ["O", "8c", 0.0202, 0.1957, 0.0404], ["O", "8c", 0.1384, 0.3911, 0.9564], ["O", "8c", 0.1531, 0.02, 0.6677], ["O", "8c", 0.1546, 0.3732, 0.5374]], "relaxed_in": "r²SCAN", "starting_structure": "a measured one from the Crystallography Open Database"}, "ground_state": {"method": "r²SCAN", "program": "our DFT code", "energy_above_hull_meV_per_atom": 0, "magnetic_order_without_4f_moments": "none"}, "notes_on_the_results": {"notes": ["What a shell has below the lowest energy that is counted, as in the 2s bands of N, O and F, is left out, so its count can be short. That limit may run through a band here, so the marks and centres of P 3p may depend on it.", "The remaining notes are on the crystal's structure and ground state.", "Learned potentials relaxed some other structures of this formula and put them higher, and DFT didn't calculate them, so one may still be lower."]}, "run_times": {"this_property": ["Our DFT code, r²SCAN single point with density of states (26 atoms, 4×4×4 k-mesh, 8×8×8 k-mesh for the density of states): 55 s on 16 vCPUs (AMD EPYC)."]}}